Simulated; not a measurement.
{"formula": "Sr4P", "space_group": "Fdd2", "property": "magnetic ground state among collinear orders", "method": {"name": "r²SCAN+rVV10", "program": "dft", "known_error": "On metals with no moment on V to Ni or in an f shell in our tests, it told rightly whether a magnet has a net moment or is an antiferromagnet in 4 of 7, gave moments to 7 of 18 that have no magnetic order, and made weak magnets' moments several times too large. Its competing phases and elements may have used any of our builds. Put on one zero, their energies agreed within 0.13 meV per atom in nine of ten, but about one magnetic run in fifty ended in another state."}, "notes": ["The moments are spins alone, and a site's is that within a sphere whose radius is about 0.4 of its atom's shortest bond.", "A label such as Sr1 counts that element's sites, in the structure's order.", "The polarisation is averaged over about 0.1 eV."], "caution": "Some of these results are doubtful; see the notes after them.", "values": {"magnetic_order": "ferromagnetic", "kind_of_order_is_decided_in_this_method": false, "net_moment_μB_per_formula_unit": 0.98, "magnetisation_T": 0.051, "site_moments_μB": {"Sr1": 0.04, "P": 0.04}, "spin_polarisation_at_fermi_level_percent": 11, "list_of_orders": [{"order": "parallel spins", "energy_meV_per_magnetic_atom": 0}, {"order": "no moments", "energy_meV_per_magnetic_atom": 29}]}, "structure": {"cell": {"a": 14.376, "b": 14.591, "c": 8.613}, "sites": [["Sr", "16b", 0.1231, 0.0876, 0], ["Sr", "16b", 0.1198, 0.0862, 0.4943], ["P", "8a", 0, 0, 0.236]], "relaxed_in": "r²SCAN+rVV10", "starting_structure": "a calculated one from the Alexandria database"}, "ground_state": {"method": "r²SCAN+rVV10", "program": "dft", "energy_above_hull_meV_per_atom": 65}, "notes_on_the_results": {"notes": ["A rougher run with slight opposed spins ended close enough in energy to parallel spins that those may not be the lowest, so the kind of order isn't decided.", "By their coarse meshes of k-points, the list's energies can be several meV off.", "DFT often gives a metal weak moments that the real one lacks, so this one's may not be real.", "This is the lowest state found from seven collinear starts. The list's distances and energies, per Sr or P atom, are from rougher runs with fewer k-points, on the structure relaxed from parallel spins. With the two compared states relaxed and with the full k-points, the best other state lies 27 meV per Sr or P atom higher. Most of the moment lies outside the spheres of the atoms that count as magnetic, so these energies aren't couplings between those atoms' spins. One rougher run, whose opposed spins are slight within the atomic spheres, ended 6.4 meV per Sr or P atom above parallel spins, and isn't counted among the other states. So parallel spins may lead by less or not at all.", "The majority spin has a gap of 0.24 eV, with the Fermi level within 0.05 eV of its lower edge.", "The ground state's bands, in r²SCAN+rVV10, touch or overlap only slightly, and that functional can close a real gap."]}}